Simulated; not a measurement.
{"formula": "GaHfMoO6", "space_group": "P4_2nm", "property": "altermagnetism and spin splitting", "method": {"name": "r²SCAN+U (U = 2.7 eV on Mo)", "program": "dft", "known_error": "Its classing of a given order agreed with a second analysis for all 137 antiferromagnets in our tests, and r²SCAN overstated the largest splitting by 40% in the one metal that we set against photoemission (Yang et al., arXiv:2405.12575)."}, "notes": ["These values belong to the calculated collinear order, which may well not be the real one, and another order would have others.", "The remaining notes are on the crystal's structure and ground state.", "The gap in r²SCAN+U may be too narrow, but a U on Mo or W can also open a gap in a crystal that is really a metal.", "r²SCAN+U can choose the wrong magnetic order, or give one to a crystal that really has none.", "A U can give moments to a compound with one d electron that really has none, as it does the metal SrVO₃, and VO₂, whose ions really pair."], "caution": "Some of these results are doubtful; see the notes after them.", "values": {"is_altermagnet": true, "largest_spin_moment_within_a_sphere_μB": 0.55, "wave_type": "d", "mean_splitting_in_the_top_1_eV_of_filled_states_eV": 0.033, "mean_splitting_in_the_bottom_1_eV_of_empty_states_eV": 0.045, "largest_splitting_in_those_filled_states_eV": 0.139, "is_clearly_below_other_sorts_of_order": false, "best_other_order_less_best_altermagnet_meV_per_magnetic_atom": 0.1}, "structure": {"cell": {"a": 4.652, "c": 9.336}, "sites": [["Ga", "2a", 0, 0, 0], ["Hf", "2a", 0, 0, 0.3377], ["Mo", "2a", 0, 0, 0.6685], ["O", "4c", 0.188, 0.188, 0.8335], ["O", "4c", 0.2017, 0.2017, 0.5045], ["O", "4c", 0.2075, 0.2075, 0.1618]], "relaxed_in": "r²SCAN+U (U = 2.7 eV on Mo)", "starting_structure": "a calculated one from the Alexandria database"}, "ground_state": {"method": "r²SCAN+U", "program": "dft", "energy_above_hull_meV_per_atom": 49, "magnetic_order": "antiferromagnetic"}, "notes_on_the_results": {"notes": ["In the calculated order, spins are parallel out to 4.65 Å, and opposed in all of the Mo–Mo pairs at 5.71 Å and in none at 6.58 Å. The real crystal's pattern can be another.", "It is an altermagnet, of d-wave type. No translation or inversion takes one spin's atoms to the other's, but a fourfold screw rotation does. So the two spins' bands are split, with a sign that changes across two surfaces through Γ. Of the orders that were searched, the best that isn't an altermagnet lies within 0.5 meV per Mo of it, which is too close to rank. That compares the best order of each sort on the structure and k-points of the search's rougher runs, and so leaves out what each gains by relaxing. An order that alternates from cell to cell is no altermagnet. For each of the 5 distinct ways to double the cell, the one that is most like this order was also run, with no atom moved from this order's own relaxed structure. The lowest of those, which alternates across the (111) planes, lies within 0.5 meV per Mo of it, which is too close to rank. The energy that is given for the best other order counts the lowest of the doubled cells too.", "The splittings leave out spin–orbit coupling, and are between each band and the same band of the other spin at its k-point. A mean splitting is over a mesh of 1,009 k-points that is skewed to keep off the planes where symmetry allows no splitting. The largest splitting found in the top 1 eV of the filled states is 0.14 eV, between −0.17 and −0.03 eV from the valence top, at a point near k = (0.21, 0.21, 0.5). Bands are paired in order of energy, which understates a splitting where they cross. Here k is in the reciprocal axes of the conventional cell."]}, "run_times": {"this_property": ["r²SCAN+U single point with band energies (18 atoms, 192 k-points, bands at 504 k-points, spin-polarised): 78 s on 16 vCPUs (AMD EPYC).", "r²SCAN+U single point (18 atoms, 128 k-points, spin-polarised): 43 s on 4 vCPUs (AMD EPYC).", "r²SCAN+U single point, 5 runs (36 atoms, 64 k-points, spin-polarised): 17 to 37 s each on 16 vCPUs (AMD EPYC), summing to 2.5 min.", "Together these used 63 vCPU-minutes."]}}